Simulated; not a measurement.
{"formula": "Li3In2", "space_group": "R-3m", "property": "orbital make-up of the electronic states", "method": {"name": "r²SCAN, with Löwdin's projections of the states", "program": "our DFT code", "known_error": "In our tests on 61 crystals, our DFT code and VASP agreed within 0.05 eV on a centre and 1 point on a share nine times in ten, but another choice of orbitals often changes a share by 10 to 60% of itself, and typically moves a centre by 0.1 eV, or by 0.3 for an early metal's d and 0.7 for a metal's p."}, "notes": ["Our DFT code projects the states on free atoms' orbitals, made orthogonal by Löwdin's method, and our own script averages over energy, so counts and shares are approximate.", "A shell's centre is the mean energy of the middle 80% of its filled states, over all its element's atoms, and its marks are the means around their 10% and 90% points. Its count includes its share of the bonds, so a formally empty shell has one too.", "Energies are from the Fermi level, and states are counted down to −17 eV. A shell may have gaps between its marks, so its centre is a mean and needn't be a level. Weight in a distant band can pull a mark far out, and the centre too.", "Densities of states are of both spins, and are converged to about 5%, except beside narrow peaks and in dips. Those at the Fermi level are averaged over about 0.1 eV, so beside a steep edge they take in its tail.", "The rest of the states lies in shells that aren't named, such as most elements' outer s, or in no orbital, as between the atoms. Most metals' empty p shells aren't projected on, so their neighbours' counts and shares take in part of that weight.", "These states are calculated without spin–orbit coupling, which would split In 5p."], "structure": {"cell": {"a": 4.732, "c": 14.652}, "sites": [["Li", "3a", 0, 0, 0], ["Li", "6c", 0, 0, 0.4037], ["In", "6c", 0, 0, 0.2065]], "relaxed_in": "r²SCAN", "starting_structure": "a measured one from the Crystallography Open Database"}, "values": {"filled_shells": {"In 5s": {"electrons_per_atom": 1.2, "centre_eV": -5.66, "lower_mark_eV": -7.8, "upper_mark_eV": -2.2}, "In 5p": {"electrons_per_atom": 2.7, "centre_eV": -2.23, "lower_mark_eV": -5.7, "upper_mark_eV": -0.5}}, "states_at_the_fermi_level_per_eV_per_atom": 0.2, "mean_states_per_eV_per_atom_in_ranges_from_the_fermi_level": {"−1.5 to 0 eV": 0.31, "−0.3 to 0 eV": 0.22, "0 to 0.3 eV": 0.19, "0 to 1.5 eV": 0.13}, "shares_at_the_fermi_level_percent": {"In 5p": 79, "In 5s": 8, "the rest": 13}, "states_at_the_fermi_level_per_eV_per_atom_of_its_element": {"In 5s": 0.043, "In 5p": 0.4}}, "ground_state": {"method": "r²SCAN", "program": "our DFT code", "energy_above_hull_meV_per_atom": 0, "magnetic_order": "none"}, "notes_on_the_results": {"notes": ["Within 1.5 eV of the Fermi level the density of states, per eV and atom and averaged over about 0.1 eV, is highest (0.42) at the lower end of that range. Within 1.5 eV of the Fermi level it is lowest (0.075) at +1.25 eV."]}, "run_times": {"this_property": ["Our DFT code, r²SCAN single point with density of states (5 atoms, 9×9×9 k-mesh, 17×17×17 k-mesh for the density of states): 7 s on 16 vCPUs (AMD EPYC)."]}}